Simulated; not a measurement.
{"formula": "PtAuSn2", "space_group": "Pmmn", "property": "electric field gradients and quadrupole couplings", "method": {"name": "r²SCAN", "program": "dft", "known_error": "These runs use's own PAW data, which differ from the ground state's."}, "notes": ["The gradients are for atoms at rest. Vzz is the tensor's principal value of largest size. A coupling is the size of eQVzz/h, for the isotope's tabulated quadrupole moment Q (Stone, IAEA, INDC(NDS)-0833, 2021). A site's number counts its element's sites in the structure's order.", "Spin–orbit coupling is left out, which can move the gradients at and beside Pt, Au and Sn. In our tests it moved some heavy elements' by next to nothing, and Bi's in Bi₂Se₃ by over half.", "We haven't compared a gradient at Pt with measurement, so the known error doesn't cover it."], "caution": "Some of these results are doubtful; see the notes after them.", "values": {"sites": {"Pt": {"Vzz_1e21_V_per_m2": 13.8, "asymmetry": 0.42}, "Au": {"Vzz_1e21_V_per_m2": 31.2, "asymmetry": 0.33, "Vzz_axis": "along a", "isotope": "197Au", "quadrupole_coupling_size_MHz": 413, "highest_NQR_line_MHz": 210}, "Sn1": {"Vzz_1e21_V_per_m2": 11.8, "asymmetry": 0.93}, "Sn2": {"Vzz_1e21_V_per_m2": -24.7, "asymmetry": 0.7}}}, "structure": {"origin_choice": 2, "cell": {"a": 3.821, "b": 4.926, "c": 9.325}, "sites": [["Pt", "2a", 0.25, 0.25, 0.1647], ["Au", "2b", 0.25, 0.75, 0.3402], ["Sn", "2b", 0.25, 0.75, 0.0415], ["Sn", "2b", 0.25, 0.75, 0.627]], "relaxed_in": "r²SCAN", "starting_structure": "a calculated one from the Alexandria database"}, "ground_state": {"method": "r²SCAN", "program": "dft", "energy_above_hull_meV_per_atom": 62, "magnetic_order": "none"}, "notes_on_the_results": {"notes": ["By Löwdin's projections in the DFT code, Au's d orbitals hold 9.67 electrons, and dxy + dx²−y² − (dxz + dyz)/2 − dz² is −0.07, with z along the axis of Vzz. These counts move charge from anions to cations, so they compare only between sites with like neighbours, and to about 0.03 electron. A positive imbalance makes Vzz more positive, but uneven p orbitals, which aren't counted, often outweigh it.", "The gradient at Pt is what is left of large parts that cancel.", "The gradient at Au is less sure than the known error says. Those of linear gold(I) were 11 to 38% too small, and those of square-planar gold(III) up to 1.9 mm/s off, most of all where the measured one is near zero.", "At Pt, Sn1 and Sn2, a coarser mesh of k-points may change the gradient by up to a quarter, or by 0.04 × 10²¹ V/m² where it is small.", "Where the asymmetry is near 1, Vzz's sign and axis say little.", "The remaining notes are on the crystal's structure and ground state.", "Another structure of this formula, one built by analogy with a form of PdAuSn₂, in space group P-3m1, lies 49 meV per atom below the crystal."]}, "run_times": {"this_property": ["r²SCAN single point with electric field gradients (8 atoms, 2,160 k-points): 2.6 min on 4 vCPUs (Intel Xeon).", "r²SCAN single point with electric field gradients on a coarser k-mesh as a check (8 atoms, 1,080 k-points): 68 s on 4 vCPUs (Intel Xeon).", "r²SCAN single point (8 atoms, 504 k-points): 43 s on 4 vCPUs (Intel Xeon).", "Together these used 18 vCPU-minutes."]}}